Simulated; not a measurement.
{"reaction": "InCl2(NHMe) → InHCl2 + HN=CH2", "what": "β-Hydride elimination from NHMe in dichloro(methylamido)indium, in the gas", "ligands": {"NHMe": "methylamido"}, "about": "Each species is calculated as one uncharged molecule in vacuum, in its lowest form found, whatever its form in a real solid, liquid or vapour. Molecules are chosen to fill series, and some have never been made.", "series": ["β-Hydride elimination from NHMe in MCl2(NHMe), in the gas", "β-Hydride elimination from X in InCl2X, in the gas", "β-Hydride elimination from NHMe in In(NHMe)Z2, in the gas"], "method": {"program": "The DFT code, in Gaussian basis sets, with all electrons and scalar relativity (X2C).", "structures": "Shapes, conformers and spins were searched with the learned potential OrbMol-v2. The lowest few of each spin were then relaxed in PBE0-D3(BJ), which also gave the harmonic vibrations. That used x2c-TZVPPall on C and H, and the energies' basis on other atoms.", "energies": "Single points on those structures, each with a search for lower electronic states, in x2c-TZVPPall (quadruple zeta from K on) with added diffuse functions, and with no counterpoise correction. Open shells are unrestricted, and so is a singlet where that lowers it. Each species has the spin that is lowest in ωB97M-V, which is the main method. ωB97M(2) is a double hybrid.", "CCSD(T)": "On restricted Hartree–Fock orbitals, in x2c-TZVPPall, plus MP2's change on going to x2c-QZVPPall with added diffuse functions. Hf to Hg instead have cc-pwCVTZ-PP and cc-pwCVQZ-PP, with core potentials. The valence is correlated, with any shells just under it, and the rest is frozen. It isn't extrapolated to a complete basis.", "thermal_terms": "An ideal gas at 1 bar, of rigid rotors with PBE0-D3(BJ)'s unscaled harmonic vibrations. The entropy of modes under about 100 cm⁻¹ is damped by Grimme's formula. Only one conformer counts, so entropies and free energies of floppy molecules are rough. All the methods share these terms, and the spin–orbit shift.", "charges_and_bond_orders": "Intrinsic charges and spin populations come from the DFT code's own form of intrinsic atomic orbitals, and bond orders are Wiberg–Mayer indices in similar orbitals.", "spin_orbit_coupling": "Its shift is that of self-consistent two-component PBE0, in a triple-zeta basis with spin–orbit core potentials on heavy atoms. A light degenerate radical has its first-order lowering instead, and a free F, Cl or Br atom has its hydride's shift plus that lowering (an atom's from the DFT code's built-in PBE atom)."}, "check_against_measurements": "This kind of step is unchecked, as the check had no such case. On 16 measured enthalpies of reductive elimination (of H2, CH4, SiH4 or a halogen, mostly from groups 13 and 14), ωB97M-V is off by a mean of 11 kJ/mol (3.7%), and passes the marks that were set beforehand.", "check_of_the_search": "Of 139 random reactions that were searched again, with 2.5 times the effort and other random starts, 0 of 263 species and 2 of 32 saddles came out over 4 kJ/mol lower. The largest fall in a barrier was 41 kJ/mol (13%). The reaction enthalpies moved by a mean of 0.1 kJ/mol (0.04%). That leaves out 1 whose repeat hadn't ended.", "products_less_reactants": {"enthalpy_at_298_K_kJ_per_mol": {"ωB97M-V": 103.4, "PBE0-D3(BJ)": 116.1, "r²SCAN-D4": 111.3, "ωB97M(2)": 109.1, "CCSD(T)": 105.2}, "agreement": "The 5 values agree on its sign. They span 13 kJ/mol, or 12% of ωB97M-V's.", "its_parts_kJ_per_mol": {"ωB97M-V electronic energy": 122.2, "spin–orbit shift": -0.1, "PBE0-D3(BJ) zero-point energy": -19.8, "heating to 298 K": 1.0}, "PBE0-D3(BJ)_entropy_at_298_K_J_per_mol_K": 151, "ωB97M-V_Gibbs_energy_at_1_bar_kJ_per_mol": {"298 K": 58, "500 K": 26, "700 K": -7}, "D3(BJ)_dispersion's_part_of_PBE0's_value_kJ_per_mol": 7.2}, "barrier": {"path": "One step, in the reactant's spin, in which a hydrogen moves from the ligand's β carbon to the centre, through a four-membered ring. No other mechanism was searched, and one may be faster.", "search": "It's the lowest found in 16 tries with the learned potential OrbMol-v2, refined in PBE0-D3(BJ). It was followed downhill to both sides in PBE0-D3(BJ) too.", "check_against_measurements": "This reaction counts as unchecked, as the check had too few cases like it. A check on 9 measured activation energies (of β-hydride elimination from alkyls of B, Al and Ga, and of the decay of SiH4, Si2H6 and GeH4) missed its marks, as only 5 gave a saddle in PBE0. With ωB97M-V added for such saddles, 9 of the same cases give one, and ωB97M-V is off by a mean of 10 kJ/mol (6.3%), and most on Si2H6, whose saddle lies under its products. Its changes between like molecules are 83% off, and too few are clear for a verdict.", "from_the_separate_reactants_to_the_saddle_without_tunnelling": {"enthalpy_at_298_K_kJ_per_mol": {"ωB97M-V": 164.0, "PBE0-D3(BJ)": 162.0, "r²SCAN-D4": 151.0, "ωB97M(2)": 166.6, "CCSD(T)": 166.2}, "agreement": "The 5 values agree on its sign. They span 16 kJ/mol, or 10% of ωB97M-V's.", "its_parts_kJ_per_mol": {"ωB97M-V electronic energy": 179.8, "spin–orbit shift": 0.1, "PBE0-D3(BJ) zero-point energy": -13.4, "heating to 298 K": -2.5}, "PBE0-D3(BJ)_entropy_at_298_K_J_per_mol_K": -13, "ωB97M-V_Gibbs_energy_at_1_bar_kJ_per_mol": {"298 K": 168, "500 K": 170, "700 K": 171}, "D3(BJ)_dispersion's_part_of_PBE0's_value_kJ_per_mol": -1.6}, "saddle_in_PBE0-D3(BJ)": {"imaginary_wavenumber_cm⁻¹": 838, "breaking": [{"bond": "C–H", "length_Å": 1.647, "order": 0.35}, {"bond": "In–N", "length_Å": 2.198, "order": 0.47}], "forming": [{"bond": "In–H", "length_Å": 1.89, "order": 0.44}], "moving_hydrogen's_intrinsic_charge_e": -0.15, "centre's_intrinsic_charge_e": 0.99, "atoms_Å": "In 0.000 0.000 0.000; Cl -0.591 -0.883 2.051; Cl -1.068 1.683 -1.160; C 1.810 -1.091 -1.260; N 0.616 -1.702 -1.248; H 1.970 -0.331 -2.021; H 2.721 -1.580 -0.913; H 1.884 0.093 -0.117; H 0.634 -2.541 -0.678"}}, "rates": {"method": "Transition-state theory for this one path, with no tunnelling or recrossing. It's capped where the step or its reverse would outrun the collisions of hard spheres 5 Å across. It's the forward rate alone, in the high-pressure limit, so a small molecule at a reactor's pressure can be far slower, and a surface far faster. The rates aren't checked against measurements, and an error of 10 kJ/mol changes one 8-fold at 300 °C. The methods share their entropies, whose error can be tenfold too, and isn't in the spread.", "200 °C": {"log10_of_the_rate_per_s": {"ωB97M-V": -5.7, "PBE0-D3(BJ)": -5.5, "r²SCAN-D4": -4.3, "ωB97M(2)": -6.0, "CCSD(T)": -6.0}, "spread_across_methods_in_powers_of_ten": 1.7, "in_ωB97M-V": {"set_by": "the saddle", "ΔH_kJ_per_mol": 163, "log10_of_the_prefactor_of_exp(−ΔH/RT)_per_s": 12.3}}, "300 °C": {"log10_of_the_rate_per_s": {"ωB97M-V": -2.4, "PBE0-D3(BJ)": -2.3, "r²SCAN-D4": -1.3, "ωB97M(2)": -2.7, "CCSD(T)": -2.6}, "spread_across_methods_in_powers_of_ten": 1.4, "in_ωB97M-V": {"set_by": "the saddle", "ΔH_kJ_per_mol": 163, "log10_of_the_prefactor_of_exp(−ΔH/RT)_per_s": 12.4}}, "400 °C": {"log10_of_the_rate_per_s": {"ωB97M-V": -0.1, "PBE0-D3(BJ)": 0.0, "r²SCAN-D4": 0.9, "ωB97M(2)": -0.3, "CCSD(T)": -0.3}, "spread_across_methods_in_powers_of_ten": 1.2, "in_ωB97M-V": {"set_by": "the saddle", "ΔH_kJ_per_mol": 163, "log10_of_the_prefactor_of_exp(−ΔH/RT)_per_s": 12.5}}}, "species": [{"species": "InCl2(NHMe)", "name": "dichloro(methylamido)indium", "formula": "CH4Cl2InN", "spin": "singlet", "starts_relaxed": {"by the learned potential": 24, "by DFT, until clearly higher": 1}, "in_PBE0-D3(BJ)": {"bonds_to_the_centre": [{"ligand": "Cl", "count": 2, "distances_Å": {"In–Cl": 2.308}, "bond_order": 0.91, "relaxed_force_constant_N_per_m": 216, "ligand's_intrinsic_charge_e": -0.37}, {"ligand": "NHMe", "count": 1, "distances_Å": {"In–N": 1.987}, "bond_order": 0.96, "relaxed_force_constant_N_per_m": 258, "ligand's_intrinsic_charge_e": -0.3}], "angles_degrees": {"Cl–In–Cl": [118], "Cl–In–N": [119, 122]}, "centre's_charge_e": {"intrinsic": 1.05, "Bader": 1.62}, "dipole_moment_D": 3.01, "highest_filled_level_eV": -7.2, "orbital_gap_eV": 5.13, "zero_point_energy_kJ_per_mol": 146.3, "entropy_at_298_K_J_per_mol_K": 388, "strongest_harmonic_infrared_bands_[cm⁻¹,km/mol]": [[381, 74], [410, 61], [596, 46], [1129, 101], [3011, 88]], "atoms_Å": "In 0.000 0.000 0.000; Cl -1.474 -0.676 1.643; Cl -0.345 2.054 -1.003; C 2.517 -0.755 -1.561; N 1.449 -1.179 -0.678; H 2.215 0.136 -2.114; H 2.739 -1.531 -2.301; H 3.446 -0.514 -1.034; H 1.672 -1.993 -0.129"}}, {"species": "InHCl2", "name": "dichlorohydridoindium", "formula": "HCl2In", "spin": "singlet", "starts_relaxed": {"by the learned potential": 16, "by DFT, until clearly higher": 3}, "in_PBE0-D3(BJ)": {"bonds_to_the_centre": [{"ligand": "H", "count": 1, "distances_Å": {"In–H": 1.695}, "bond_order": 0.89, "relaxed_force_constant_N_per_m": 211, "ligand's_intrinsic_charge_e": -0.16}, {"ligand": "Cl", "count": 2, "distances_Å": {"In–Cl": 2.314}, "bond_order": 0.92, "relaxed_force_constant_N_per_m": 215, "ligand's_intrinsic_charge_e": -0.38}], "angles_degrees": {"Cl–In–Cl": [112], "Cl–In–H": [124]}, "centre's_charge_e": {"intrinsic": 0.91, "Bader": 1.44}, "dipole_moment_D": 2.55, "highest_filled_level_eV": -8.94, "orbital_gap_eV": 6.95, "zero_point_energy_kJ_per_mol": 21.4, "entropy_at_298_K_J_per_mol_K": 312, "strongest_harmonic_infrared_bands_[cm⁻¹,km/mol]": [[360, 161], [378, 42], [465, 40], [1901, 87]], "atoms_Å": "In 0.000 0.000 0.000; H -1.133 -0.720 -1.036; Cl 2.252 -0.532 0.026; Cl -0.516 1.632 1.557"}}, {"species": "HN=CH2", "name": "methanimine", "formula": "CH3N", "smiles": "C=N", "spin": "singlet"}], "run_times": ["search over shapes, conformers and spins, with the learned potential OrbMol-v2, 3 runs (4 to 9 atoms): 15 to 34 s each on 4 vCPUs (AMD EPYC).", "PBE0-D3(BJ) relaxations and vibrations, in the DFT code, 3 runs (4 to 9 atoms): 31 to 218 s each on 4 vCPUs (AMD EPYC).", "single points in four functionals, with PBE0's charges and bond orders, in the DFT code, 4 runs (4 to 9 atoms): 21 to 135 s each on 4 vCPUs (AMD EPYC).", "PBE0 single points without and with spin–orbit coupling, in the DFT code, 4 runs (4 to 9 atoms): 6 to 14 s each on 4 vCPUs (AMD EPYC).", "CCSD(T) in a triple-zeta basis, and MP2 in a quadruple-zeta one, in the DFT code, 2 runs (9 atoms): 24 to 38 s each on 16 vCPUs (AMD EPYC).", "CCSD(T) in a triple-zeta basis, and MP2 in a quadruple-zeta one, in the DFT code (4 atoms): 13 s on 8 vCPUs (AMD EPYC).", "CCSD(T) in a triple-zeta basis, and MP2 in a quadruple-zeta one, in the DFT code (5 atoms): 10 s on 4 vCPUs (AMD EPYC).", "search for the saddle point, with the learned potential OrbMol-v2 (9 atoms): 94 s on 4 vCPUs (AMD EPYC).", "PBE0-D3(BJ) saddle search and vibrations, in the DFT code (9 atoms): 336 s on 4 vCPUs (AMD EPYC)."]}